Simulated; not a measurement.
{"formula": "Sc3Zr3CuTe2", "space_group": "P-62m", "property": "relaxed structure and formation energy", "method": {"name": "r²SCAN", "program": "dft", "known_error": "On compounds other than oxides and halides in our tests, it missed measured formation enthalpies by 0.06 eV per atom and volumes by 1.6% on average. Its competing phases and elements may have used any of our builds. Put on one zero, their energies agreed within 0.13 meV per atom in nine of ten, but about one magnetic run in fifty ended in another state."}, "notes": ["A learned potential took the relaxation's first steps, and DFT finished it. No distortion of lower symmetry was looked for, except any that an order of spins or orbitals brings, so the crystal may be unstable against one.", "The values with spin–orbit coupling rest on a further run, with no atom moved. All the others leave it out.", "The hull is built from a list of measured and predicted phases of these elements, in the same method. Most of those were relaxed by a learned potential and then loosely by DFT, which in a few left the potential's cell as it was.", "In our tests the cohesive energies of 22 transition metals missed by 0.4 eV per atom on average, and a compound carries its elements' errors in proportion.", "The states at the Fermi level are averaged over about 0.1 eV.", "Our list of phases has no other structure of this formula, so none was compared."], "caution": "Some of these results are doubtful; see the notes after them.", "values": {"formation_energy_eV_per_atom": -0.613, "energy_above_hull_meV_per_atom": 44, "cohesive_energy_eV_per_atom": 4.79, "band_gap_eV": 0.0, "states_at_fermi_level_per_eV_per_atom": 0.62, "unenhanced_sommerfeld_coefficient_mJ_per_K2_per_mol_of_atoms": 1.45, "density_g_per_cm3": 6.3, "volume_Å3_per_atom": 21.31, "magnetic_order": "none", "list_of_orders": [{"order": "spins opposed in all of the Zr–Zr pairs at 3.67 Å and 1/3 at 5.49 Å (0.2 μB on only 1/3 of the Zr)", "energy_meV_per_magnetic_atom": -0.7}, {"order": "no moments", "energy_meV_per_magnetic_atom": 0}], "formation_energy_with_spin_orbit_eV_per_atom": -0.609, "band_gap_with_spin_orbit_eV": 0.0, "states_at_fermi_level_with_spin_orbit_per_eV_per_atom": 0.62, "dimensions_of_bonding": 3, "is_polar": false, "nearest_neighbours_Å": {"Sc–Cu": 2.63, "Zr–Te": 2.99}, "neighbours": {"Sc": "2 Cu at 2.63 Å (88° apart), 2 Te at 3.00 Å, 4 Sc (2 at 3.27 and 2 at 3.68 Å) and 6 Zr (2 at 3.29 and 4 at 3.30 Å)", "Zr": "4 Te at 2.99 Å, 1 Cu at 3.14 Å, 6 Sc (2 at 3.29 and 4 at 3.30 Å) and 2 Zr at 3.68 Å", "Cu": "6 Sc at 2.63 Å and 3 Zr at 3.14 Å", "Te": "6 Zr at 2.99 Å and 3 Sc at 3.00 Å"}, "shortest_distances_of_other_pairs_Å": {"Cu–Cu": 3.68}, "lowest_mixture_of_other_formulas": [{"formula": "ScTe", "space_group": "P6_3/mmc", "share_of_atoms": 0.333, "formation_energy_eV_per_atom": -1.342, "structure_is_from": "the Materials Project"}, {"formula": "ScZr8", "space_group": "P6/mmm", "share_of_atoms": 0.25, "formation_energy_eV_per_atom": -0.02, "structure_is_by_analogy": true}, {"formula": "Sc5Cu2Te2", "space_group": "Pnma", "share_of_atoms": 0.25, "formation_energy_eV_per_atom": -0.734, "structure_is_by_analogy": true}, {"formula": "Zr2Cu", "space_group": "I4/mmm", "share_of_atoms": 0.167, "formation_energy_eV_per_atom": -0.128, "structure_is_from": "the Materials Project"}], "energy_above_that_mixture_meV_per_atom": 44}, "structure": {"cell": {"a": 7.761, "c": 3.677}, "sites": [["Sc", "3f", 0.2432, 0, 0], ["Zr", "3g", 0.5953, 0, 0.5], ["Cu", "1b", 0, 0, 0.5], ["Te", "2c", "1/3", "2/3", 0]], "relaxed_in": "r²SCAN", "before_relaxation": {"source": "a calculated one from the Open Quantum Materials Database", "space_group": "P-62m", "cell": {"a": 7.78, "c": 3.678}, "sites": [["Sc", "3f", 0.244, 0, 0], ["Zr", "3g", 0.5944, 0, 0.5], ["Cu", "1b", 0, 0, 0.5], ["Te", "2c", "1/3", "2/3", 0]]}}, "notes_on_the_results": {"notes": ["Through its 4 Te, Zr shares edges with 6 Zr, and corners with 8 Zr (Zr–Te–Zr 134°). That count leaves out Sc and Cu.", "The formation energy is relative to hcp Sc (ferromagnetic in r²SCAN, unlike the real metal; the moments lower that metal by about 40 meV per Sc atom), ω-Zr (lower in r²SCAN than its usual form), fcc Cu and trigonal Te.", "This is the lowest state found from eight collinear starts. The list's distances and energies, per Zr, are from rougher runs with fewer k-points, on the structure relaxed from parallel spins. With the two compared states relaxed and with the full k-points, the lowest of them loses its moments."]}, "run_times": {"relaxation_and_ground_state": ["The learned potential PET-MAD, first guess at the structure, which DFT may not use (9 atoms): 18 s on 4 vCPUs (Intel Xeon).", "r²SCAN single point, 9 runs: from 12 s (9 atoms, 54 k-points, spin-polarised) to 63 s (18 atoms, 5×5×5 k-mesh, spin-polarised, light settings) on 4 vCPUs, summing to 3.8 min.", "r²SCAN single point, 5 runs (18 atoms, spin-polarised): from 44 s (5×5×5 k-mesh, light settings) to 2.2 min (7×7×7 k-mesh) on 16 vCPUs (AMD EPYC), summing to 6.0 min.", "r²SCAN relaxation (9 atoms, 250 k-points, 5 steps): 23 s on 4 vCPUs (AMD EPYC).", "r²SCAN relaxation, 2 runs (4 steps): 12 s (9 atoms, 686 k-points) and 26 s (18 atoms, 7×7×7 k-mesh) on 16 vCPUs (AMD EPYC).", "r²SCAN single point with band energies (9 atoms, 275 k-points, bands at 132 k-points): 11 s on 16 vCPUs (AMD EPYC).", "r²SCAN single point with density of states (9 atoms, 128 k-points, 1,024-point k-mesh for the density of states): 21 s on 4 vCPUs (AMD EPYC).", "r²SCAN+SOC single point with density of states (9 atoms, 128 k-points, 1,024-point k-mesh for the density of states): 24 s on 16 vCPUs (AMD EPYC).", "Together these used 2.2 vCPU-hours."]}}